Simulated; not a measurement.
{"formula": "LaMg3Rh4", "space_group": "P4/mmm", "property": "optical response and colour of a metal", "method": {"name": "r²SCAN", "program": "dft", "known_error": "In our tests on 21 metals, its reflectance near 633 nm missed the measured one by 4 percentage points in the median, but by 19 to 28 in copper, TiN and AuAl₂, and in an earlier test by 38 in VN."}, "notes": ["The spectrum is that of independent particles, without local fields or spin–orbit coupling. The free electrons' damping isn't calculated, but taken as 0.1 eV. The transitions between bands are smeared by 0.1 eV, and their lifetimes, which would smooth peaks and dips, are left out.", "A reflectance is a flat surface's at normal incidence, and the colour is that of its mirror reflection in daylight. They and ε are means over polarisations. The film is free-standing and has that mean ε, and the sunlight is AM1.5G. The sphere is far smaller than the wavelength, and a value for a range is a mean over photon energy.", "r²SCAN misplaces the f levels of La, so the transitions from or to them are unreliable.", "The lowest plasmon is taken as the first energy at which ε₁ rises through zero with an ε₂ under 2, or under 5 if that zero is sharp. The strongest peak of energy loss can lie far higher. Over 8 eV ε₁ often grazes zero, so the plasmon can be many eV wide, and another zero could have counted. Its energy hasn't been tested against measurement."], "structure": {"cell": {"a": 4.545, "c": 6.457}, "sites": [["La", "1a", 0, 0, 0], ["Mg", "1b", 0, 0, 0.5], ["Mg", "1c", 0.5, 0.5, 0], ["Mg", "1d", 0.5, 0.5, 0.5], ["Rh", "4i", 0, 0.5, 0.2658]], "relaxed_in": "r²SCAN", "starting_structure": "a calculated one from the Alexandria database"}, "values": {"unscreened_plasma_energy_of_free_electrons_eV": 4.57, "least_unscreened_plasma_energy_over_polarisations_eV": 4.31, "polarisation_of_plasmon_and_onset": "none, as they are those of the mean ε", "lowest_plasmon_eV": 13.18, "interband_onset_eV": null, "reflectance_percent": {"450 nm": 53, "550 nm": 54, "633 nm": 56, "650 nm": 57}, "permittivity_at_633_nm": {"ε1": -3.4, "ε2": 19}, "interband_ε2": {"0.5 eV": 31, "0.75 eV": 46, "1 eV": 39, "1.25 eV": 30, "1.5 eV": 25, "2 eV": 18, "3 eV": 11, "5 eV": 7.8}, "plasmonic_quality_−ε1/ε2_at_633_nm": 0.18, "colour_CIELAB": {"L*": 79, "a*": 1, "b*": 2, "C*": 2}, "sunlight_absorbed_by_an_opaque_piece_percent": 40, "daylight_through_a_10_nm_film_percent": 26, "width_of_hyperbolic_range_eV": 0.0, "absorption_of_a_small_sphere_in_water_um2_per_um3": {"400 to 700 nm": 18, "700 to 1350 nm": 5.2}, "mean_interband_ε2_from_800_to_2500_nm": 35}, "ground_state": {"method": "r²SCAN", "program": "dft", "energy_above_hull_meV_per_atom": 52, "magnetic_order": "none"}, "notes_on_the_results": {"notes": ["The free electrons' plasma energy is 4.57 eV (4.7 across c and 4.3 along c). The mean ε₁ first rises through zero at 9.33 eV, but with an ε₂ of 2.6 that is too damped to count as a plasmon. With such a loss a zero counts only if its width is under a fifth of its energy, and this one's width is 3.48 eV. The lowest zero that is sharp, or has little loss, is the plasmon at 13.18 eV.", "Up to 8 eV, the mean ε₂ of the transitions between bands has a local peak of 45 at 0.8 eV. It is already over 1 at 0.3 eV, the lowest energy that is looked at, so no onset is given. A clear window, in which it stays under 1 just above the plasmon, is looked for only where the plasmon lies under 5 eV.", "The absorption of a small sphere of it in water has no strong, clear peak between 0.5 and 5 eV, but rises to 67 μm² per μm³ by 5 eV. The sphere's plasmon needs ε₁ near −3.5 and a small ε₂.", "From 0.58 eV to 0.94 eV, ε₁ is negative for one polarisation and positive for another, and that is the widest of several such stretches. But to count as hyperbolic it has to be larger in size than ε₂ in both, and no such range is 0.05 eV wide. Within that stretch it comes nearest at 0.65 eV, where ε is −17 + 48i across c and 14 + 40i along c."]}, "run_times": {"this_property": ["r²SCAN single point with independent-particle optics (8 atoms, 490 k-points, 245-point k-mesh for the optics, 129 bands, k·p interpolation between the k-points): 60 s on 4 vCPUs (AMD EPYC)."]}}